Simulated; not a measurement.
{"formula": "MgPd4Bi", "space_group": "C2/m", "property": "orbital make-up of the electronic states", "method": {"name": "r²SCAN, with Löwdin's projections of the states", "program": "our DFT code", "known_error": "In our tests on 61 crystals, our DFT code and VASP agreed within 0.05 eV on a centre and 1 point on a share nine times in ten, but another choice of orbitals often changes a share by 10 to 60% of itself, and typically moves a centre by 0.1 eV, or by 0.3 for an early metal's d and 0.7 for a metal's p."}, "notes": ["Our DFT code projects the states on free atoms' orbitals, made orthogonal by Löwdin's method, and our own script averages over energy, so counts and shares are approximate.", "A shell's centre is the mean energy of the middle 80% of its filled states, over all its element's atoms, and its marks are the means around their 10% and 90% points. Its count includes its share of the bonds, so a formally empty shell has one too.", "Energies are from the Fermi level, and states are counted down to −12 eV, or −17 for Bi 6s and Bi 6p. A shell may have gaps between its marks, so its centre is a mean and needn't be a level. Weight in a distant band can pull a mark far out, and the centre too.", "Densities of states are of both spins, and are converged to about 5%, except beside narrow peaks and in dips. Those at the Fermi level are averaged over about 0.1 eV, so beside a steep edge they take in its tail.", "The rest of the states lies in shells that aren't named, such as most elements' outer s, or in no orbital, as between the atoms. Most metals' empty p shells aren't projected on, so their neighbours' counts and shares take in part of that weight.", "These states are calculated without spin–orbit coupling, which would split Bi 6p."], "values": {"filled_shells": {"Pd 4d": {"electrons_per_atom": 9.5, "centre_eV": -2.6, "lower_mark_eV": -4.3, "upper_mark_eV": -1.0}, "Bi 6s": {"electrons_per_atom": 1.7, "centre_eV": -11.32, "lower_mark_eV": -12.4, "upper_mark_eV": -3.2}, "Bi 6p": {"electrons_per_atom": 3.3, "centre_eV": -4.06, "lower_mark_eV": -5.9, "upper_mark_eV": -0.7}}, "states_at_the_fermi_level_per_eV_per_atom": 0.44, "mean_states_per_eV_per_atom_in_ranges_from_the_fermi_level": {"−1.5 to 0 eV": 1.1, "−0.3 to 0 eV": 0.5, "0 to 0.3 eV": 0.36, "0 to 1.5 eV": 0.32}, "shares_at_the_fermi_level_percent": {"Pd 4d": 50, "Bi 6p": 23, "Bi 6s": 4, "the rest": 24}, "states_at_the_fermi_level_per_eV_per_atom_of_its_element": {"Pd 4d": 0.33, "Bi 6s": 0.095, "Bi 6p": 0.6}}, "structure": {"cell": {"a": 9.273, "b": 3.817, "c": 6.08, "beta": 109.9}, "sites": [["Mg", "2a", 0, 0, 0], ["Pd", "4i", 0.3329, 0, 0.1576], ["Pd", "4i", 0.3366, 0, 0.6839], ["Bi", "2c", 0, 0, 0.5]], "relaxed_in": "r²SCAN", "starting_structure": "a calculated one from the Alexandria database"}, "ground_state": {"method": "r²SCAN", "program": "our DFT code", "energy_above_hull_meV_per_atom": 61, "magnetic_order": "none"}, "notes_on_the_results": {"notes": ["Within 1.5 eV of the Fermi level the density of states, per eV and atom and averaged over about 0.1 eV, is highest (2.36) at −1.10 eV. Within 1.5 eV of the Fermi level it is lowest (0.25) at +1.30 eV."]}, "run_times": {"this_property": ["Our DFT code, r²SCAN single point with density of states (6 atoms, 600 k-points, 4,332-point k-mesh for the density of states): 21 s on 16 vCPUs (AMD EPYC)."]}}